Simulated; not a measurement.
{"formula": "Ba3SrMo4O16", "space_group": "P1", "property": "Raman spectrum", "method": {"name": "harmonic modes at Γ, from force constants, Born charges and Raman tensors by perturbation theory in r²SCAN, with Placzek's formula for a powder's areas at 532 nm and 300 K, off resonance", "program": "The DFT code, with our own scripts for the modes, their symmetries and their areas", "known_error": "In our tests on 40 insulators, half of 110 measured Raman lines were met within 1.4%, and nine in ten within 7%; the line of largest area was the one that is measured strongest in 8 of 10 crystals (whose spectra we took from memory), and no efficiency was set against a measured one."}, "notes": ["Strongest means of largest area. Widths aren't calculated, and a narrow line may stand taller.", "Only a few kinds of bond are examined in naming a mode's motion, so it may also stretch others.", "Polar modes are given at their transverse frequencies, with only the Raman area that is scattered within about 15 cm⁻¹ of those. Their longitudinal and oblique waves scatter at other frequencies, and are left out of the lines, the total and the shares.", "Stability away from Γ wasn't calculated.", "The remaining notes are on the crystal's structure and ground state.", "In a wide-gap oxide of Ti, V, Nb, Ta, Mo or W, the gap in r²SCAN is typically 0 to 15% below the measured edge of absorption, by our tests."], "caution": "Some of these results are doubtful; see the notes after them.", "values": {"lines_allowed_by_symmetry": 69, "strongest_line_cm-1": 323, "strongest_line_percent_of_area": 13, "strongest_line_efficiency_1e-9_per_cm_per_sr": 98, "total_efficiency_1e-9_per_cm_per_sr": 770, "lines": [{"frequency_cm-1": 60, "symmetry": "A", "area_percent_of_strongest": "<1", "kinetic_energy_and_motion": "Ba 41%, Mo 30%, O 21%"}, {"frequency_cm-1": 70, "symmetry": "A", "area_percent_of_strongest": "<1", "kinetic_energy_and_motion": "Mo 37%, Ba 33%, O 29%; shifts MoO₄ groups"}, {"frequency_cm-1": 75, "symmetry": "A", "area_percent_of_strongest": 5, "kinetic_energy_and_motion": "Ba 55%, Mo 21%, O 21%"}, {"frequency_cm-1": 77, "symmetry": "A", "area_percent_of_strongest": 13, "kinetic_energy_and_motion": "Ba 43%, Mo 34%, O 21%"}, {"frequency_cm-1": 82, "symmetry": "A", "area_percent_of_strongest": 19, "kinetic_energy_and_motion": "Mo 40%, Ba 34%, O 22%; shifts MoO₄ groups"}, {"frequency_cm-1": 83, "symmetry": "A", "area_percent_of_strongest": 8, "kinetic_energy_and_motion": "Ba 53%, Mo 25%, O 21%"}, {"frequency_cm-1": 88, "symmetry": "A", "area_percent_of_strongest": 9, "kinetic_energy_and_motion": "Ba 50%, O 22%"}, {"frequency_cm-1": 89, "symmetry": "A", "area_percent_of_strongest": 13, "kinetic_energy_and_motion": "Ba 36%, O 28%, Mo 23%"}, {"frequency_cm-1": 101, "symmetry": "A", "area_percent_of_strongest": "<1", "kinetic_energy_and_motion": "O 46%, Ba 27%, Mo 20%"}, {"frequency_cm-1": 104, "symmetry": "A", "area_percent_of_strongest": "<1", "kinetic_energy_and_motion": "O 50%, Mo 19%, Ba 19%"}, {"frequency_cm-1": 107, "symmetry": "A", "area_percent_of_strongest": 1, "kinetic_energy_and_motion": "Mo 40%, O 39%, Ba 18%; shifts MoO₄ groups"}, {"frequency_cm-1": 108, "symmetry": "A", "area_percent_of_strongest": "<1", "kinetic_energy_and_motion": "O 37%, Mo 32%, Ba 26%"}, {"frequency_cm-1": 112, "symmetry": "A", "area_percent_of_strongest": 1, "kinetic_energy_and_motion": "O 29%, Ba 27%, Mo 25%"}, {"frequency_cm-1": 117, "symmetry": "A", "area_percent_of_strongest": 3, "kinetic_energy_and_motion": "Mo 39%, O 32%, Ba 27%; shifts MoO₄ groups"}, {"frequency_cm-1": 121, "symmetry": "A", "area_percent_of_strongest": 1, "kinetic_energy_and_motion": "Mo 37%, O 34%, Ba 19%; shifts MoO₄ groups"}, {"frequency_cm-1": 123, "symmetry": "A", "area_percent_of_strongest": 2, "kinetic_energy_and_motion": "Sr 42%, O 27%, Mo 22%"}, {"frequency_cm-1": 124, "symmetry": "A", "area_percent_of_strongest": "<1", "kinetic_energy_and_motion": "Mo 44%, O 29%, Ba 19%; shifts MoO₄ groups"}, {"frequency_cm-1": 130, "symmetry": "A", "area_percent_of_strongest": "<1", "kinetic_energy_and_motion": "Ba 44%, Mo 26%"}, {"frequency_cm-1": 137, "symmetry": "A", "area_percent_of_strongest": "<1", "kinetic_energy_and_motion": "Ba 35%, Sr 25%, O 20%"}, {"frequency_cm-1": 138, "symmetry": "A", "area_percent_of_strongest": "<1", "kinetic_energy_and_motion": "Ba 52%, Sr 18%, Mo 16%"}, {"frequency_cm-1": 141, "symmetry": "A", "area_percent_of_strongest": 3, "kinetic_energy_and_motion": "Ba 46%, Sr 27%"}, {"frequency_cm-1": 147, "symmetry": "A", "area_percent_of_strongest": "<1", "kinetic_energy_and_motion": "O 52%, Ba 19%, Mo 19%"}, {"frequency_cm-1": 148, "symmetry": "A", "area_percent_of_strongest": "<1", "kinetic_energy_and_motion": "O 47%, Mo 20%, Ba 18%"}, {"frequency_cm-1": 153, "symmetry": "A", "area_percent_of_strongest": 7, "kinetic_energy_and_motion": "O 85%; turns MoO₄ groups"}, {"frequency_cm-1": 160, "symmetry": "A", "area_percent_of_strongest": "<1", "kinetic_energy_and_motion": "O 82%; turns MoO₄ groups"}, {"frequency_cm-1": 163, "symmetry": "A", "area_percent_of_strongest": 8, "kinetic_energy_and_motion": "O 93%; turns MoO₄ groups"}, {"frequency_cm-1": 177, "symmetry": "A", "area_percent_of_strongest": "<1", "kinetic_energy_and_motion": "O 90%; turns MoO₄ groups"}, {"frequency_cm-1": 181, "symmetry": "A", "area_percent_of_strongest": "<1", "kinetic_energy_and_motion": "O 86%; turns MoO₄ groups"}, {"frequency_cm-1": 191, "symmetry": "A", "area_percent_of_strongest": "<1", "kinetic_energy_and_motion": "O 88%; turns MoO₄ groups"}, {"frequency_cm-1": 202, "symmetry": "A", "area_percent_of_strongest": 4, "kinetic_energy_and_motion": "O 84%; turns MoO₄ groups"}, {"frequency_cm-1": 205, "symmetry": "A", "area_percent_of_strongest": 6, "kinetic_energy_and_motion": "O 84%; turns MoO₄ groups"}, {"frequency_cm-1": 211, "symmetry": "A", "area_percent_of_strongest": "<1", "kinetic_energy_and_motion": "O 99%; turns MoO₄ groups"}, {"frequency_cm-1": 216, "symmetry": "A", "area_percent_of_strongest": 1, "kinetic_energy_and_motion": "O 88%; turns MoO₄ groups"}, {"frequency_cm-1": 278, "symmetry": "A", "area_percent_of_strongest": "<1", "kinetic_energy_and_motion": "O 86%; bends MoO₄ groups"}, {"frequency_cm-1": 288, "symmetry": "A", "area_percent_of_strongest": "<1", "kinetic_energy_and_motion": "O 86%; bends MoO₄ groups"}, {"frequency_cm-1": 314, "symmetry": "A", "area_percent_of_strongest": "<1", "kinetic_energy_and_motion": "O 96%; bends MoO₄ groups"}, {"frequency_cm-1": 315, "symmetry": "A", "area_percent_of_strongest": 10, "kinetic_energy_and_motion": "O 85%, Mo 15%; bends MoO₄ groups"}, {"frequency_cm-1": 318, "symmetry": "A", "area_percent_of_strongest": 13, "kinetic_energy_and_motion": "O 84%, Mo 16%; bends MoO₄ groups"}, {"frequency_cm-1": 320, "symmetry": "A", "area_percent_of_strongest": 48, "kinetic_energy_and_motion": "O 91%; bends MoO₄ groups"}, {"frequency_cm-1": 323, "symmetry": "A", "area_percent_of_strongest": 100, "kinetic_energy_and_motion": "O 96%; bends MoO₄ groups"}, {"frequency_cm-1": 325, "symmetry": "A", "area_percent_of_strongest": 95, "kinetic_energy_and_motion": "O 97%; bends MoO₄ groups"}, {"frequency_cm-1": 330, "symmetry": "A", "area_percent_of_strongest": 7, "kinetic_energy_and_motion": "O 95%; bends MoO₄ groups"}, {"frequency_cm-1": 336, "symmetry": "A", "area_percent_of_strongest": "<1", "kinetic_energy_and_motion": "O 94%; bends MoO₄ groups"}, {"frequency_cm-1": 340, "symmetry": "A", "area_percent_of_strongest": 1, "kinetic_energy_and_motion": "O 95%; bends MoO₄ groups"}, {"frequency_cm-1": 353, "symmetry": "A", "area_percent_of_strongest": 22, "kinetic_energy_and_motion": "O 93%; bends MoO₄ groups"}, {"frequency_cm-1": 362, "symmetry": "A", "area_percent_of_strongest": 7, "kinetic_energy_and_motion": "O 90%; bends MoO₄ groups"}, {"frequency_cm-1": 364, "symmetry": "A", "area_percent_of_strongest": 17, "kinetic_energy_and_motion": "O 89%; bends MoO₄ groups"}, {"frequency_cm-1": 367, "symmetry": "A", "area_percent_of_strongest": 10, "kinetic_energy_and_motion": "O 91%; bends MoO₄ groups"}, {"frequency_cm-1": 368, "symmetry": "A", "area_percent_of_strongest": "<1", "kinetic_energy_and_motion": "O 98%; bends MoO₄ groups"}, {"frequency_cm-1": 373, "symmetry": "A", "area_percent_of_strongest": "<1", "kinetic_energy_and_motion": "O 91%; bends MoO₄ groups"}, {"frequency_cm-1": 376, "symmetry": "A", "area_percent_of_strongest": "<1", "kinetic_energy_and_motion": "O 91%; bends MoO₄ groups"}, {"frequency_cm-1": 379, "symmetry": "A", "area_percent_of_strongest": "<1", "kinetic_energy_and_motion": "O 97%; bends MoO₄ groups"}, {"frequency_cm-1": 380, "symmetry": "A", "area_percent_of_strongest": "<1", "kinetic_energy_and_motion": "O 99%; bends MoO₄ groups"}, {"frequency_cm-1": 796, "symmetry": "A", "area_percent_of_strongest": 14, "kinetic_energy_and_motion": "O 78%, Mo 22%; stretches Mo–O antisymmetrically"}, {"frequency_cm-1": 798, "symmetry": "A", "area_percent_of_strongest": 17, "kinetic_energy_and_motion": "O 78%, Mo 22%; stretches Mo–O antisymmetrically"}, {"frequency_cm-1": 800, "symmetry": "A", "area_percent_of_strongest": 6, "kinetic_energy_and_motion": "O 80%, Mo 20%; stretches Mo–O antisymmetrically"}, {"frequency_cm-1": 800, "symmetry": "A", "area_percent_of_strongest": 6, "kinetic_energy_and_motion": "O 80%, Mo 20%; stretches Mo–O antisymmetrically"}, {"frequency_cm-1": 802, "symmetry": "A", "area_percent_of_strongest": 9, "kinetic_energy_and_motion": "O 78%, Mo 22%; stretches Mo–O antisymmetrically"}, {"frequency_cm-1": 812, "symmetry": "A", "area_percent_of_strongest": "<1", "kinetic_energy_and_motion": "O 79%, Mo 21%; stretches Mo–O antisymmetrically"}, {"frequency_cm-1": 813, "symmetry": "A", "area_percent_of_strongest": 1, "kinetic_energy_and_motion": "O 78%, Mo 22%; stretches Mo–O antisymmetrically"}, {"frequency_cm-1": 814, "symmetry": "A", "area_percent_of_strongest": 1, "kinetic_energy_and_motion": "O 78%, Mo 22%; stretches Mo–O antisymmetrically"}, {"frequency_cm-1": 818, "symmetry": "A", "area_percent_of_strongest": "<1", "kinetic_energy_and_motion": "O 78%, Mo 22%; stretches Mo–O antisymmetrically"}, {"frequency_cm-1": 836, "symmetry": "A", "area_percent_of_strongest": 1, "kinetic_energy_and_motion": "O 79%, Mo 21%; stretches Mo–O antisymmetrically"}, {"frequency_cm-1": 844, "symmetry": "A", "area_percent_of_strongest": 41, "kinetic_energy_and_motion": "O 78%, Mo 22%; stretches Mo–O antisymmetrically"}, {"frequency_cm-1": 901, "symmetry": "A", "area_percent_of_strongest": 77, "kinetic_energy_and_motion": "O 94%; stretches Mo–O"}, {"frequency_cm-1": 903, "symmetry": "A", "area_percent_of_strongest": 22, "kinetic_energy_and_motion": "O 94%; stretches Mo–O"}, {"frequency_cm-1": 906, "symmetry": "A", "area_percent_of_strongest": 13, "kinetic_energy_and_motion": "O 98%; stretches Mo–O symmetrically"}, {"frequency_cm-1": 907, "symmetry": "A", "area_percent_of_strongest": 34, "kinetic_energy_and_motion": "O 95%; stretches Mo–O"}, {"frequency_cm-1": 911, "symmetry": "A", "area_percent_of_strongest": 92, "kinetic_energy_and_motion": "O 98%; stretches Mo–O symmetrically"}], "optical_modes_by_where_symmetry_allows_them": {"Raman and infrared": "69A"}, "mean_electronic_permittivity": 3.4}, "structure": {"cell": {"a": 5.561, "b": 7.418, "c": 10.814, "alpha": 72.61, "beta": 75.07, "gamma": 68}, "sites": [["Ba", "1a", 0, 0, 0], ["Ba", "1a", 0.0032, 0.5022, 0.4957], ["Ba", "1a", 0.7504, 0.6244, 0.8725], ["Sr", "1a", 0.7507, 0.1268, 0.3742], ["Mo", "1a", 0.2505, 0.3705, 0.1279], ["Mo", "1a", 0.2509, 0.8815, 0.6182], ["Mo", "1a", 0.5009, 0.755, 0.2526], ["Mo", "1a", 0.5023, 0.2474, 0.743], ["O", "1a", 0.0366, 0.1095, 0.5401], ["O", "1a", 0.0513, 0.6073, 0.0522], ["O", "1a", 0.081, 0.1981, 0.1547], ["O", "1a", 0.1098, 0.6926, 0.6445], ["O", "1a", 0.1848, 0.8163, 0.3503], ["O", "1a", 0.19, 0.3037, 0.8444], ["O", "1a", 0.2941, 0.8854, 0.774], ["O", "1a", 0.3152, 0.3676, 0.2806], ["O", "1a", 0.461, 0.7572, 0.0948], ["O", "1a", 0.4605, 0.2431, 0.5867], ["O", "1a", 0.5539, 0.3141, 0.0201], ["O", "1a", 0.5649, 0.8333, 0.5175], ["O", "1a", 0.6545, 0.4285, 0.7215], ["O", "1a", 0.6596, 0.9318, 0.2333], ["O", "1a", 0.6961, 0.5156, 0.3288], ["O", "1a", 0.7055, 0.0152, 0.8218]], "relaxed_in": "r²SCAN", "starting_structure": "a calculated one from the Materials Project"}, "ground_state": {"method": "r²SCAN", "program": "dft", "energy_above_hull_meV_per_atom": 5, "magnetic_order": "none"}, "notes_on_the_results": {"notes": ["The line at 325 cm⁻¹ is 95% as strong as the strongest, so a small error could make them change places.", "In the vibration at 323 cm⁻¹, with the largest move of an atom taken as 0.1 Å, the first-order changes of length include −0.06 to +0.08 Å for Sr–O (2.62 to 2.69 Å long, and changing most at 2.65) and −0.06 to +0.09 Å for Ba–O (2.71 to 2.82 Å long, and changing most at 2.76).", "For the three strongest lines, the sites with at least 15% of the kinetic energy are: none in the A line at 323 cm⁻¹; none in the A line at 325 cm⁻¹; O11 (29%), O2 (29%) and O3 (18%) in the A line at 911 cm⁻¹. An element's sites are numbered in the structure's order."]}, "run_times": {"this_property": ["r²SCAN DFPT Γ-point phonons, permittivity and Born charges with their ground state (24 atoms, 24 k-points, further k-points of its own for the field's response): 73 s on 16 vCPUs (AMD EPYC).", "r²SCAN DFPT Raman tensors and χ⁽²⁾ with their ground state (24 atoms, 18 k-points, 24-point k-mesh for the density and further k-points of its own for the field's response): 93 s on 16 vCPUs (AMD EPYC).", "Together these used 44 vCPU-minutes."]}}